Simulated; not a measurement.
{"formula": "HgCd4S5", "space_group": "R3m", "property": "Bader charges", "method": {"name": "r²SCAN+rVV10, with Bader's analysis of the density", "program": "our DFT code", "known_error": "In our tests on over 100 crystals, our DFT code's and VASP's mean charges of an element differed by 0.01 e in the median, and by about 0.3 e at most, in perchlorates, where our DFT code's match a calculation with all the electrons."}, "notes": ["Sites are numbered by element in the order of the structure's list, and are given only where an element's atoms differ by 0.05 e or more.", "A Bader charge is not an oxidation state: in a salt it's usually smaller, and in an alloy it also counts how the atoms share the space.", "Our own script averages the atoms' charges, and gives any maximum of the density on a bond between two like atoms of a non-metal or metalloid to those atoms.", "The values leave out spin–orbit coupling.", "The remaining notes are on the crystal's structure and ground state.", "Without spin–orbit coupling, a narrow gap in r²SCAN+rVV10 of a compound of Sb, Te, Hg or Tl can be too wide as well as too narrow."], "structure": {"cell": {"a": 4.145, "c": 50.699}, "sites": [["Hg", "3a", 0, 0, 0], ["Cd", "3a", 0, 0, 0.1997], ["Cd", "3a", 0, 0, 0.3999], ["Cd", "3a", 0, 0, 0.5994], ["Cd", "3a", 0, 0, 0.7998], ["S", "3a", 0, 0, 0.0503], ["S", "3a", 0, 0, 0.2497], ["S", "3a", 0, 0, 0.45], ["S", "3a", 0, 0, 0.6494], ["S", "3a", 0, 0, 0.8498]], "relaxed_in": "r²SCAN+rVV10", "starting_structure": "a calculated one from the Alexandria database"}, "values": {"mean_charges_e": {"Hg": 0.59, "Cd": 0.93, "S": -0.86}, "charges_of_unlike_sites_e": {"S1": -0.85, "S2": -0.93, "S3": -0.93, "S4": -0.68, "S5": -0.93}, "mean_basin_volumes_Å3": {"Hg": 25.0, "Cd": 20.6, "S": 28.8}}, "ground_state": {"method": "r²SCAN+rVV10", "program": "our DFT code", "energy_above_hull_meV_per_atom": 12, "magnetic_order": "none"}, "run_times": {"this_property": ["Our DFT code, r²SCAN+rVV10 single point with Bader charges (10 atoms, 196 k-points): 31 s on 4 vCPUs (Intel Xeon)."]}}